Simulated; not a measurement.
{"formula": "TaFe4Ni15", "space_group": "P4/mmm", "property": "magnetic ground state among collinear orders", "method": {"name": "r²SCAN", "program": "dft", "known_error": "On metals of V to Ni other than oxides and halides in our tests, it told rightly whether a magnet has a net moment or is an antiferromagnet in 82 of 96, made strong magnets' net moments 14% too large on average, and gave moments to 13 of 22 that have no magnetic order. Its competing phases and elements may have used any of our builds. Put on one zero, their energies agreed within 0.13 meV per atom in nine of ten, but about one magnetic run in fifty ended in another state."}, "notes": ["The moments are spins alone, and a site's is that within a sphere whose radius is about 0.4 of its atom's shortest bond.", "A label such as Fe1 counts that element's sites, in the structure's order.", "The values with spin–orbit coupling rest on a further run, with no atom moved and the spins started along c. All the others leave it out.", "r²SCAN puts the magnetic metals Cr, Fe and Co too low in energy beside many of their compounds, so one that has been made can seem unstable, most of all where that element is among its competing phases.", "Plain r²SCAN's moments in the antiferromagnetic metals that we tested were about right where the measured ones are large, but 1 to 2 μB too high where those are about 2 μB or less. Plain r²SCAN also gives moments, small or large, to many metals that have no magnetic order."], "caution": "Some of these results are doubtful; see the notes after them.", "structure": {"cell": {"a": 3.546, "c": 17.653}, "sites": [["Ta", "1a", 0, 0, 0], ["Fe", "2g", 0, 0, 0.2059], ["Fe", "2g", 0, 0, 0.4016], ["Ni", "1c", 0.5, 0.5, 0], ["Ni", "2e", 0, 0.5, 0.5], ["Ni", "2h", 0.5, 0.5, 0.2034], ["Ni", "2h", 0.5, 0.5, 0.4013], ["Ni", "4i", 0, 0.5, 0.1047], ["Ni", "4i", 0, 0.5, 0.3028]], "relaxed_in": "r²SCAN", "starting_structure": "a calculated one from the Alexandria database"}, "values": {"magnetic_order": "antiferromagnetic", "kind_of_order_is_decided_in_this_method": false, "net_moment_μB_per_formula_unit": 0.0, "site_moments_μB": {"Fe1": [3.26, -3.26], "Fe2": [3.22, -3.22], "Ni2": [0.82, -0.82], "Ni3": [0.75, -0.75], "Ni4": [0.77, -0.77], "Ni5": [0.43, -0.43], "Ni6": [0.81, -0.81]}, "with_spin_orbit": {"sizes_of_spin_moments_μB": {"Fe": 3.24, "Ni": {"from": 0.0, "to": 0.82}}}, "without_it_on_the_same_k_points": {"sizes_of_spin_moments_μB": {"Fe": 3.24, "Ni": {"from": 0.0, "to": 0.82}}}, "list_of_orders": [{"order": "the ground state's order (spins opposed in none of the Fe1–Fe2 pairs at 3.45 Å, none of the Fe2–Fe2 pairs at 3.47 Å, none of the Fe1–Fe1 pairs at 3.55 Å and all at 7.27 Å)", "energy_meV_per_magnetic_atom": -1.7}, {"order": "parallel spins", "energy_meV_per_magnetic_atom": 0}, {"order": "spins opposed in half of the Fe1–Fe2 pairs at 3.45 Å, none of the Fe2–Fe2 pairs at 3.47 Å, none of the Fe1–Fe1 pairs at 3.55 Å and all at 7.27 Å", "energy_meV_per_magnetic_atom": 25}, {"order": "spins opposed in all of the Fe1–Fe2 pairs at 3.45 Å, none of the Fe2–Fe2 pairs at 3.47 Å, none of the Fe1–Fe1 pairs at 3.55 Å and all at 7.27 Å", "energy_meV_per_magnetic_atom": 54}]}, "ground_state": {"method": "r²SCAN", "program": "dft", "energy_above_hull_meV_per_atom": 16}, "notes_on_the_results": {"notes": ["By their coarse meshes of k-points, the list's energies can be several meV off.", "The magnetic order is undecided, since the lowest states are too close to rank with confidence. One of them has a net moment of 21.1 μB per formula unit, and the values are for another. Spins are parallel out to 7.09 Å, and opposed in all of the Ni3–Ni3 pairs at 7.18 Å and in all of the Fe1–Fe1 pairs at 7.27 Å. That leaves out the Ni atoms with smaller moments.", "This is the lowest state found from 29 collinear starts. The list's distances and energies, per magnetic atom, are from rougher runs with fewer k-points, on the structure relaxed from parallel spins. With the full k-points, and relaxed only where that promised a gain, this state lies 1.7 meV per magnetic atom below parallel spins. Relaxing this order promised next to no gain, so its structure is the one to which the parallel start relaxed. The list leaves out further states, from +30 up. The atoms that count as magnetic here are all of the Fe and 2/3 of the Ni."]}}